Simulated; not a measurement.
{"formula": "ZnGe(PO4)2", "space_group": "C2/m", "property": "refractive index and optical absorption", "method": {"name": "r²SCAN by independent particles, moved to HSE06's gap, without excitons, local fields, phonons or spin–orbit coupling", "program": "dft", "known_error": "In our tests on 54 crystals with direct gaps over 1.2 eV, it missed the refractive index measured below the gap by 3% on average, while Abbe numbers were about a quarter too high, and absorption near the edge was often only half the measured."}, "notes": ["The remaining notes are on the crystal's structure and ground state.", "The gap in r²SCAN is typically 20 to 30% too narrow, by our tests."], "structure": {"cell": {"a": 7.712, "b": 5.146, "c": 6.493, "beta": 93.41}, "sites": [["Zn", "2a", 0, 0, 0], ["Ge", "2c", 0, 0, 0.5], ["P", "4i", 0.3428, 0, 0.2716], ["O", "4i", 0.2322, 0, 0.4594], ["O", "4i", 0.2429, 0, 0.0668], ["O", "8j", 0.0374, 0.2541, 0.7135]], "relaxed_in": "r²SCAN", "starting_structure": "a calculated one, made by putting other elements into a structure from the Materials Project or the Crystallography Open Database and relaxing it with the learned potential PET-OMat"}, "values": {"refractive_index_at_long_wavelengths": 1.71, "electronic_permittivity": 2.92, "refractive_index_at_589_nm": 1.72, "refractive_index_at_589_nm_by_polarisation": {"along b": 1.7, "at 32° from a": 1.72, "at 35° from c": 1.74}, "birefringence_at_long_wavelengths": 0.037, "birefringence_at_589_nm": 0.038, "abbe_number": 71, "onset_of_direct_absorption_at_1_per_μm_eV": 6.49, "onset_above_band_gap_eV": 1.35, "onset_of_direct_absorption_at_10_per_μm_eV": 7.04, "direct_absorption_at_589_nm_per_μm": 0, "efficiency_of_an_ideal_solar_cell_0.5_μm_thick_by_direct_absorption_percent": 0.0}, "ground_state": {"method": "r²SCAN", "program": "dft", "energy_above_hull_meV_per_atom": 23, "magnetic_order": "none"}, "notes_on_the_results": {"notes": ["Every transition is moved up by 1.26 eV, which makes the least direct gap 5.53 eV, as in HSE06. The band gap in HSE06 is 5.14 eV, and without phonons nothing is absorbed between the two.", "The transition across r²SCAN's least direct gap, at Γ, is weak: its Kane energy 2|p|²/m is 0.10 eV, as a mean over polarisations. The first transition at that point whose mean Kane energy is 1 eV or more lies 1.45 eV higher.", "Direct absorption that is under 1 per μm, but can still matter in a thick piece, begins at the least direct gap of 5.53 eV.", "Some polarisation reaches 1 per μm at 6.22 eV, and at 6.77 eV all of them do, a spread of 0.55 eV. The first polarisation lies along b and the last at 30° from c, 90° apart.", "Up to 13 eV, the mean ε₂, smoothed, has a peak of 1.4 at 9.5 eV.", "The onsets share the error of HSE06's gap. In our tests on crystals other than halides to which it gave 4 to 6 eV, HSE06 missed 14 measured band gaps by 0.4 eV on average, nearly always too narrow, and 28 edges of absorption by as much, either way."]}, "run_times": {"this_property": ["HSE06 single point with band energies (12 atoms, 48 k-points, bands at 3 k-points): 11 s on 16 vCPUs (AMD EPYC).", "r²SCAN single point with independent-particle optics, 2 runs (12 atoms, 144 k-points): 16 s (1 k-point for the optics, 20 empty bands) and 2.8 min (31 empty bands) on 4 vCPUs (AMD EPYC).", "Together these used 15 vCPU-minutes."]}}